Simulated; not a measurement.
{"formula": "BaHfSeS2", "space_group": "P4/mmm", "property": "electric field gradients and quadrupole couplings", "method": {"name": "r²SCAN+rVV10", "program": "dft", "known_error": "In our tests on 74 crystals, 83 quadrupole couplings of various elements lay typically 10% from the measured ones, and within 25% four times in five, though small ones can be far off."}, "notes": ["The gradients are for atoms at rest. Vzz is the tensor's principal value of largest size. A coupling is the size of eQVzz/h, for the isotope's tabulated quadrupole moment Q (Stone, IAEA, INDC(NDS)-0833, 2021).", "Spin–orbit coupling is left out, which can move the gradients at and beside Hf. In our tests it moved some heavy elements' by next to nothing, and Bi's in Bi₂Se₃ by over half.", "The remaining notes are on the crystal's structure and ground state.", "With spin–orbit coupling a gap in r²SCAN+rVV10 is usually too narrow, so it needn't be nearer the real one than the gap without."], "caution": "The crystal's structure or ground state is in some doubt; see the notes after the results.", "structure": {"cell": {"a": 4.964, "c": 5.233}, "sites": [["Ba", "1a", 0, 0, 0], ["Hf", "1d", 0.5, 0.5, 0.5], ["Se", "1c", 0.5, 0.5, 0], ["S", "2e", 0, 0.5, 0.5]], "relaxed_in": "r²SCAN+rVV10", "starting_structure": "a calculated one from the Alexandria database"}, "values": {"sites": {"Ba": {"Vzz_1e21_V_per_m2": 1.28, "asymmetry": 0.0, "isotope": "137Ba", "quadrupole_coupling_size_MHz": 7.28, "highest_NQR_line_MHz": 3.64}, "Hf": {"Vzz_1e21_V_per_m2": 12.6, "asymmetry": 0.0, "isotope": "177Hf", "quadrupole_coupling_size_MHz": 1029, "highest_NQR_line_MHz": 221}, "Se": {"Vzz_1e21_V_per_m2": 4.82, "asymmetry": 0.0}, "S": {"Vzz_1e21_V_per_m2": -1.35, "asymmetry": 0.37, "Vzz_axis": "at right angles to c", "isotope": "33S", "quadrupole_coupling_size_MHz": 2.27, "highest_NQR_line_MHz": 1.16}}}, "ground_state": {"method": "r²SCAN+rVV10", "program": "dft", "energy_above_hull_meV_per_atom": 58, "magnetic_order": "none"}, "notes_on_the_results": {"notes": ["By Löwdin's projections, S's p orbital along the axis of Vzz holds 1.62 electrons, and the two across it 1.57 each on average. These counts move charge from anions to cations, so they compare only between sites with like neighbours, and to about 0.03 electron. In our tests an imbalance of under 0.2 electron followed the gradient poorly.", "The remaining notes are on the crystal's structure and ground state.", "At its size, the gap in r²SCAN+rVV10 is typically 20 to 40% too narrow, by our tests, and can be under half the real one."]}, "run_times": {"this_property": ["r²SCAN+rVV10 single point with electric field gradients (5 atoms, 288 k-points): 10 s on 4 vCPUs (AMD EPYC).", "r²SCAN+rVV10 single point (5 atoms, 288 k-points): 12 s on 4 vCPUs (AMD EPYC).", "Together these used 88 vCPU-seconds."]}}